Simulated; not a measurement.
{"formula": "K5CuSb2", "space_group": "R-3m", "property": "Seebeck coefficient against doping and temperature", "of": {"carriers": "holes"}, "method": {"name": "Boltzmann equation at a constant relaxation time, on r²SCAN's bands with spin–orbit coupling and without rVV10", "program": "The DFT code and BoltzTraP2 26.3.1", "known_error": "In our only tests with gaps over 1 eV in r²SCAN, on three oxides and TiCoSb, whose gaps reach 2.2 eV, it fell short of all 14 measured coefficients, typically by a third. Our checks add no k-points between the lines that a note describes, so a value can occasionally be off by several times what they show, above all where many bands cross near an edge, as in a supercell."}, "notes": ["Each mass is that of one parabolic band with as many holes and the same conductivity or Seebeck coefficient.", "The values without an axis are for grains of all orientations side by side.", "While one sign of carrier conducts, the coefficient depends on how the relaxation time changes with energy, and not on its length. The second set of values has scattering in proportion to the density of states, which in doped crystals missed measurements by more, nearly always falling short, and sometimes had the wrong sign.", "Doping only moves the Fermi level in the static crystal's bands, which is crude at 10²¹ per cm³. Phonon drag and polarons are left out, and whether the crystal can be so doped or so heated isn't calculated.", "The remaining notes are on the crystal's structure and ground state.", "The gap in r²SCAN+rVV10 is typically 20 to 30% too narrow, by our tests.", "With spin–orbit coupling a gap in r²SCAN+rVV10 is usually too narrow, so it needn't be nearer the real one than the gap without."], "caution": "Some of these results are doubtful; see the notes after them.", "structure": {"cell": {"a": 5.892, "c": 27.878}, "sites": [["K", "3a", 0, 0, 0], ["K", "6c", 0, 0, 0.1364], ["K", "6c", 0, 0, 0.2834], ["Cu", "3b", 0, 0, 0.5], ["Sb", "6c", 0, 0, 0.4114]], "relaxed_in": "r²SCAN+rVV10", "starting_structure": "a calculated one from the Materials Project"}, "values": {"net_doping_per_cm3": [1e+18, 1e+19, 1e+20, 1e+21], "seebeck_coefficient_microvolt_per_K": {"300 K": [533, 338, 170, 95], "600 K": [687, 489, 299, 144], "900 K": [705, 552, 357, 172]}, "seebeck_coefficient_with_scattering_by_density_of_states_microvolt_per_K": {"300 K": [450, 255, 77, -7], "600 K": [577, 379, 189, 60], "900 K": [195, 456, 269, 113]}, "seebeck_coefficient_by_axis_microvolt_per_K": {"a": {"300 K": [527, 332, 168, 121], "600 K": [703, 505, 317, 165], "900 K": [727, 567, 372, 185]}, "c": {"300 K": [544, 348, 173, 41], "600 K": [652, 454, 260, 81], "900 K": [645, 509, 313, 127]}}, "conductivity_over_relaxation_time_1e18_per_ohm_m_s": {"300 K": [0.016, 0.16, 1.3, 7.0], "600 K": [0.0087, 0.086, 0.81, 6.0], "900 K": [0.0064, 0.062, 0.61, 5.1]}, "conductivity_over_relaxation_time_by_axis_1e18_per_ohm_m_s": {"a": {"300 K": [0.016, 0.15, 1.2, 7.0], "600 K": [0.0089, 0.088, 0.84, 6.8], "900 K": [0.0071, 0.069, 0.68, 6.0]}, "c": {"300 K": [0.017, 0.16, 1.4, 6.9], "600 K": [0.0083, 0.082, 0.76, 4.5], "900 K": [0.0051, 0.049, 0.47, 3.3]}}, "undoped_seebeck_coefficient_microvolt_per_K": {"600 K": -931, "900 K": -680}, "undoped_seebeck_coefficient_with_scattering_by_density_of_states_microvolt_per_K": {"600 K": -1033, "900 K": -683}, "undoped_seebeck_coefficient_by_axis_microvolt_per_K": {"a": {"600 K": -915, "900 K": -647}, "c": {"600 K": -960, "900 K": -736}}, "undoped_conductivity_over_relaxation_time_1e18_per_ohm_m_s": {"600 K": 3.3e-05, "900 K": 0.0035}, "undoped_conductivity_over_relaxation_time_by_axis_1e18_per_ohm_m_s": {"a": {"600 K": 3.1e-05, "900 K": 0.0034}, "c": {"600 K": 3.5e-05, "900 K": 0.0038}}, "undoped_carriers_of_each_sign_per_cm3": {"600 K": 320000000000000.0, "900 K": 4.9e+16}, "fermi_level_below_the_valence_band_top_eV": {"300 K": [-0.1, -0.03, 0.04, 0.14], "600 K": [-0.28, -0.16, -0.04, 0.11], "900 K": [-0.49, -0.31, -0.13, 0.07]}, "conductivity_mass_in_electron_masses": {"300 K": [1.8, 1.8, 2.2, 4.0], "600 K": [3.3, 3.3, 3.5, 4.7], "900 K": [4.5, 4.5, 4.6, 5.5]}, "seebeck_mass_in_electron_masses": {"300 K": [1.4, 1.4, 1.6, 3.4], "600 K": [2.2, 2.2, 2.4, 2.9], "900 K": [2.4, 2.4, 2.5, 2.5]}, "highest_power_factor_over_relaxation_time_1e10_W_per_m_K2_s": {"300 K": 6.3, "600 K": 13, "900 K": 15}, "doping_at_that_power_factor_per_cm3": {"300 K": 1e+21, "600 K": 9e+20, "900 K": 9e+20}, "seebeck_coefficient_at_that_power_factor_microvolt_per_K": {"300 K": 95, "600 K": 151, "900 K": 178}, "with_a_coefficient_of_at_least_100_microvolt_per_K": {"highest_power_factor_over_relaxation_time_1e10_W_per_m_K2_s": {"300 K": 5.8}, "doping_at_that_power_factor_per_cm3": {"300 K": 8e+20}, "seebeck_coefficient_at_that_power_factor_microvolt_per_K": {"300 K": 100}}, "gap_of_these_bands_eV": 1.23}, "ground_state": {"method": "r²SCAN+rVV10", "program": "dft", "energy_above_hull_meV_per_atom": 4, "magnetic_order": "none"}, "notes_on_the_results": {"notes": ["The undoped crystal's own electrons and holes change the coefficient by 10 μV/K or more up to 10¹⁸ per cm³ at 900 K, and the second set's often at heavier doping and lower temperature too. Those values hang on the gap, and on giving electrons and holes the same relaxation time. r²SCAN usually makes a gap too narrow. HSE06 gives these bands a gap of 1.34 eV.", "The bands have a gap of 1.23 eV, against a gap of 1.37 eV without spin–orbit coupling.", "Within 0.3 eV of their top, the valence bands have maxima at the zone-boundary point k = (0, 0, 1.5) (one valley) and at the zone-boundary point k = (0, 0, 1.5) (one valley, 0.28 eV lower). Here k is in the reciprocal axes of the conventional cell. Valleys with a barrier of under 15 meV between them count as one. Where two bands cross, the interpolation can make the crossing look like a valley.", "The sums count the calculated bands' states within 1.2 eV of the band edges, with BoltzTraP2's limit on the Fermi function's argument (fd._FD_XMAX) set to 60. For the second set, our script finds the mean squared velocity at each energy in bins of 0.005 meV, on up to eight randomly shifted k-meshes.", "BoltzTraP2 interpolated the bands from 262 k-points that symmetry leaves distinct, and misses further points near the edges by about 1 meV. The crystal's lattice planes lie up to 9.3 Å apart, so each k-point near a band edge was put on a line of 16 across the zone, at right angles to those planes. As a check, the sums were repeated with lines of half as many, and with a Fourier series that is smoother from one line to the next, each time with other random shifts. That changes the given tables of Seebeck coefficients and conductivities by 1% or less, with a coefficient's size taken as at least 86 μV/K and at most 500.", "The undoped values hang on the gap, and the coefficient above all on the assumption that electrons and holes have the same relaxation time. At 600 and 900 K they hold only for a perfect crystal, since a real one's defects can outnumber so few carriers. At 300 K so few carriers cross the gap that they aren't given.", "The highest power factor is sought among the dopings of 10¹⁷ to 10²¹ per cm³ that give the coefficient the carriers' own sign, and leave the Fermi level within 0.5 eV of the gap. At 300 K it is still rising at one of those limits. At 300 K its coefficient is under 100 μV/K in size, so the carriers' own conduction of heat would leave a poor thermoelectric.", "The remaining notes are on the crystal's structure and ground state.", "An estimate puts this formula's other structure higher. It rests on a stored DFT result in the DFT code's r²SCAN, shifted by a fit to the scale of the DFT code's r²SCAN+rVV10. Only the shift depends on a structure that a learned potential relaxed."]}, "run_times": {"this_property": ["r²SCAN single point, 2 runs (8 atoms): 8 s (32 k-points) and 15 s (196 k-points) on 4 vCPUs (AMD EPYC).", "r²SCAN single point with band energies, 2 runs (8 atoms, 32 k-points): 7 s (bands at 6 k-points) and 15 s (bands at 39 k-points) on 4 vCPUs (AMD EPYC).", "r²SCAN+SOC single point with band energies, 3 runs (8 atoms, 32 k-points): from 9 s (bands at 22 k-points) to 15 s (bands at 62 k-points) on 16 vCPUs (AMD EPYC), summing to 37 s.", "r²SCAN+SOC single point with band energies (8 atoms, 32 k-points, bands at 192 k-points): 87 s on 16 vCPUs (Intel Xeon).", "BoltzTraP2, band interpolation and Boltzmann transport, 3 runs (8 atoms, 8 bands): from 13 s (174 irreducible k-points) to 15 s (262 irreducible k-points) on 4 vCPUs (AMD EPYC), summing to 41 s.", "BoltzTraP2, band interpolation and search for valleys (8 atoms, 8 bands, 76 irreducible k-points): 2 s on 4 vCPUs (Intel Xeon).", "Together these used 39 vCPU-minutes."]}}